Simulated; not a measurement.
{"formula": "TiTaMoCo", "space_group": "F-43m", "property": "orbital make-up of the electronic states", "method": {"name": "r²SCAN, with Löwdin's projections of the states", "program": "our DFT code", "known_error": "In our tests on 61 crystals, our DFT code and VASP agreed within 0.05 eV on a centre and 1 point on a share nine times in ten, but another choice of orbitals often changes a share by 10 to 60% of itself, and typically moves a centre by 0.1 eV, or by 0.3 for an early metal's d and 0.7 for a metal's p."}, "notes": ["Our DFT code projects the states on free atoms' orbitals, made orthogonal by Löwdin's method, and our own script averages over energy, so counts and shares are approximate.", "A shell's centre is the mean energy of the middle 80% of its filled states, over all its element's atoms, and its marks are the means around their 10% and 90% points. Its count includes its share of the bonds, so a formally empty shell has one too.", "Energies are from the Fermi level, and states are counted down to −12 eV, or −17 for Ti 3d, Ta 5d and Mo 4d. A shell may have gaps between its marks, so its centre is a mean and needn't be a level. Weight in a distant band can pull a mark far out, and the centre too.", "Densities of states are of both spins, and are converged to about 5%, except beside narrow peaks and in dips. Those at the Fermi level are averaged over about 0.1 eV, so beside a steep edge they take in its tail.", "The rest of the states lies in shells that aren't named, such as most elements' outer s, or in no orbital, as between the atoms. Most metals' empty p shells aren't projected on, so their neighbours' counts and shares take in part of that weight.", "These states are calculated without spin–orbit coupling, which would split Ta 5d.", "The remaining notes are on the crystal's structure and ground state.", "r²SCAN puts the magnetic metals Cr, Fe and Co too low in energy beside many of their compounds, so one that has been made can seem unstable, most of all where that element is among its competing phases.", "r²SCAN can give a metal moments that are too large, or that the real one lacks, and can choose the wrong order."], "structure": {"cell": {"a": 6.203}, "sites": [["Ti", "4a", 0, 0, 0], ["Ta", "4b", 0.5, 0.5, 0.5], ["Mo", "4c", 0.25, 0.25, 0.25], ["Co", "4d", 0.75, 0.75, 0.75]], "relaxed_in": "r²SCAN", "starting_structure": "a calculated one from the Alexandria database"}, "values": {"filled_shells": {"Ti 3d": {"electrons_per_atom": 2.8, "centre_eV": -2.01, "lower_mark_eV": -4.1, "upper_mark_eV": -0.7}, "Ta 5d": {"electrons_per_atom": 4.0, "centre_eV": -2.55, "lower_mark_eV": -4.2, "upper_mark_eV": -1.0}, "Mo 4d": {"electrons_per_atom": 5.6, "centre_eV": -2.12, "lower_mark_eV": -4.1, "upper_mark_eV": -0.8}, "Co 3d": {"electrons_per_atom": 7.8, "centre_eV": -2.32, "lower_mark_eV": -3.7, "upper_mark_eV": -0.9}}, "states_at_the_fermi_level_per_eV_per_atom": 0.36, "mean_states_per_eV_per_atom_in_ranges_from_the_fermi_level": {"−1.5 to 0 eV": 1.11, "−0.3 to 0 eV": 0.26, "0 to 0.3 eV": 0.5, "0 to 1.5 eV": 0.78}, "shares_at_the_fermi_level_percent": {"Ti 3d": 24, "Ta 5d": 21, "Mo 4d": 19, "Co 3d": 14, "the rest": 22}, "states_at_the_fermi_level_per_eV_per_atom_of_its_element": {"Ti 3d": 0.34, "Ta 5d": 0.31, "Mo 4d": 0.28, "Co 3d": 0.2}}, "ground_state": {"method": "r²SCAN", "program": "our DFT code", "energy_above_hull_meV_per_atom": 94, "magnetic_order": "antiferromagnetic"}, "notes_on_the_results": {"notes": ["Within 1.5 eV of the Fermi level the density of states, per eV and atom and averaged over about 0.1 eV, is highest (2.03) at the lower end of that range. Within 1.5 eV of the Fermi level it is lowest (0.23) at −0.25 eV."]}, "run_times": {"this_property": ["Our DFT code, r²SCAN single point with density of states (8 atoms, 384 k-points, 2,475-point k-mesh for the density of states, spin-polarised): 44 s on 16 vCPUs (Intel Xeon)."]}}